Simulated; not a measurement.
{"formula": "Ba4Gd2Cd3S10", "space_group": "Cmc2_1", "property": "lattice thermal conductivity", "of": {"temperature_K": 300}, "method": {"name": "the phonons' Boltzmann equation with three-phonon, four-phonon and isotope scattering but none by spins, and wave-like tunnelling between branches, on forces from r²SCAN+rVV10", "program": "The DFT code, phono3py 4.13 and FourPhonon 1.3, with our own scripts for the force constants", "known_error": "Our test against measurement left out runs that failed such a check."}, "notes": ["The crystal is taken as perfectly ordered, and any mixing of its elements on one kind of site, as in a solid solution, would usually lower the conductivity, and greatly if their masses differ widely.", "An element's sites are numbered in the order in which the structure lists them.", "Wavevectors q are in the reciprocal axes of the conventional cell.", "The remaining notes are on the crystal's structure and ground state.", "The gap in r²SCAN+rVV10 is typically 20 to 30% too narrow, by our tests.", "r²SCAN+rVV10 can choose the wrong magnetic order, or give one to a crystal that really has none."], "caution": "Some of these results are doubtful; see the notes after them.", "structure": {"cell": {"a": 4.17, "b": 17.93, "c": 26.639}, "sites": [["Ba", "4a", 0, 0.0757, 0], ["Ba", "4a", 0, 0.0971, 0.1822], ["Ba", "4a", 0, 0.3369, 0.9538], ["Ba", "4a", 0, 0.3397, 0.2349], ["Gd", "4a", 0, 0.004, 0.3432], ["Gd", "4a", 0, 0.4196, 0.0974], ["Cd", "4a", 0, 0.2813, 0.5748], ["Cd", "4a", 0, 0.3369, 0.8052], ["Cd", "4a", 0, 0.3435, 0.3874], ["S", "4a", 0, 0.076, 0.6653], ["S", "4a", 0, 0.0917, 0.5272], ["S", "4a", 0, 0.1523, 0.8332], ["S", "4a", 0, 0.1578, 0.3617], ["S", "4a", 0, 0.2662, 0.1116], ["S", "4a", 0, 0.2865, 0.7207], ["S", "4a", 0, 0.2926, 0.4752], ["S", "4a", 0, 0.4265, 0.5902], ["S", "4a", 0, 0.4819, 0.7758], ["S", "4a", 0, 0.4888, 0.4145]], "relaxed_in": "r²SCAN+rVV10", "starting_structure": "a calculated one from the Materials Project"}, "values": {"conductivity_W_per_m_K": null}, "ground_state": {"method": "r²SCAN+rVV10", "program": "dft", "energy_above_hull_meV_per_atom": 7, "magnetic_order": "antiferromagnetic", "kind_of_order_is_decided_in_this_method": false}, "notes_on_the_results": {"notes": ["The conductivity isn't settled, since the mesh of phonons is too coarse for it.", "The solution itself came to 1.15 W/(m K), as a mean over directions. That and the figures below may be far off, and count as no values. The force constants were fitted to the forces in 36 randomly displaced supercells, with Born charges found by perturbation theory with PBEsol, on the crystal as relaxed in that.", "By direction, the solution came to 1.71 W/(m K) along a, 0.80 along b and 0.94 along c.", "The forces are those of the antiferromagnetic state that was calculated, at 0 K. Its spins then have less symmetry than the crystal, so the fit averages the force constants over their domains, and misses the harmonic forces by 0.3%. Heat that the spins carry is left out, and so is their scattering of phonons. That scattering would lower the lattice's part, above all where the spins are disordered. In our test at 300 K, MnF₂, MnO and MnTe, and NiO and Fe₂O₃ with a U, came out at 0.7 to 1.4 times their measured conductivities, but Cr₂O₃ at 3.4 times.", "The heat capacity is 1.49 MJ/(m³ K). In displacements as large as classical thermal motion's, the cubic forces are 21% of the harmonic ones. The strongest bonds set that figure, which says little of a loosely held atom. Over all the modes, most of which carry little heat, the phonons' widths are on average 2.9% of their frequencies. Four-phonon collisions make 12% of the scattering of those that carry the heat.", "Half of the heat is carried by phonons below 32 cm⁻¹, and nine tenths below 93, in a spectrum that reaches 340. Half is carried by free paths of over 18 nm, in modes that hold 0.81% of the heat capacity. Half is carried by phonons that are faster than 1.7 km/s, and half by those that live longer than 10 ps. These medians follow whichever modes still carry the heat, so more scattering can raise them. Those figures are of the mean over directions. In the worst one, half of the heat is carried by modes that hold 0.10% of the heat capacity, and the carriers' velocities have a median component that way of 1.9 km/s, and their lifetimes a median of 18 ps. In the best, those are 2.1%, 1.1 km/s and 5.3 ps.", "By frequency, in steps of 20 cm⁻¹ from zero, the shares of the heat are 22, 36, 14, 12, 8 and 4%, with 5% above 120. By branch, counted from the lowest at each wavevector, the first 6 carry 15, 16, 13, 6, 7 and 4%, and the other 108 together 40%.", "These are the 8 modes with the largest shares of the heat on this mesh of 126 wavevectors, each with its number of equivalent wavevectors, its frequency, speed and lifetime, and their joint share: branch 3 at q = (0, 0, 1/3), ×2, 16 cm⁻¹, 3.5 km/s, 65 ps, 4.7%; branch 2 at q = (0, 1/3, 0), ×2, 14 cm⁻¹, 2.2 km/s, 78 ps, 4.0%; branch 1 at q = (0, 0, 1/3), ×2, 9 cm⁻¹, 2.1 km/s, 130 ps, 3.2%; branch 5 at q = (0, 1/3, 1/3), ×4, 27 cm⁻¹, 3.1 km/s, 18 ps, 3.1%; branch 2 at q = (0, 1/3, 1/3), ×4, 17 cm⁻¹, 2.3 km/s, 34 ps, 3.0%; branch 1 at q = (1/7, 0, 1/3), ×4, 27 cm⁻¹, 1.9 km/s, 19 ps, 2.7%; branch 2 at q = (0, 0, 1/3), ×2, 10 cm⁻¹, 2.4 km/s, 62 ps, 2.1%; branch 1 at q = (1/7, 0, 0), ×2, 26 cm⁻¹, 2.2 km/s, 20 ps, 2.1%. The modes nearest Γ also stand for the longer waves that the mesh misses, so their shares, and those of the lowest frequencies, depend on the mesh.", "It would be 13% higher without four-phonon scattering, 1% higher with one isotope of each element, and 3% lower by relaxation times, which treat every collision as resisting the flow. Tunnelling between modes gives 18% of it, or 0.21 W/(m K), which is left out of the shares of the heat above. Our own correction for the longest sound waves, which phono3py's mesh samples poorly, gives 7% of the conductivity. In grains of 100 nm, whose walls scatter every phonon, it is 0.93 W/(m K), or 81% as much. That includes 0.21 W/(m K) of tunnelling, which was calculated again with the walls' scattering added to the modes' widths. Of the heat in those grains, tunnelling aside, half is carried below 44 cm⁻¹ and nine tenths below 103, and the lowest three branches carry 35%. With tunnelling, the conductivity within such a grain is 1.53 W/(m K) along a, 0.59 along b and 0.66 along c. Tunnelling isn't calculated again for the mean values without four-phonon scattering and with one isotope of each element, but is held at 0.21 W/(m K).", "By the fitted force constants, the lowest optical mode at Γ is 25 cm⁻¹, moving the atoms mostly along b, with 37% of its kinetic energy on Ba (15% on Ba1 and 15% on Ba3), 25% on Cd (12% on Cd3 and 12% on Cd1), 20% on Gd (17% on Gd2) and 18% on S; and the lowest mode of the waves that double the cell, at q = (0, 0, 1/2), is 13 cm⁻¹, moving the atoms mostly along b, with 36% of its kinetic energy on Ba, 23% on Cd, 21% on Gd (11% on Gd2 and 10% on Gd1) and 20% on S. Under 40 cm⁻¹ the fit can be off by tens of cm⁻¹, and can hide a weak instability. A mode can be low because its atoms are heavy, so these shares needn't show which atom is held most loosely.", "A separate calculation of its harmonic spectrum, by frozen waves, found no imaginary mode at its own wavevectors.", "The remaining notes are on the crystal's structure and ground state.", "The magnetic order is undecided, since the lowest states are too close to rank with confidence."]}, "run_times": {"this_property": ["Drawing of randomly displaced supercells: 12 s on 4 vCPUs (Intel Xeon).", "r²SCAN+rVV10 single point, 18 runs (380 atoms, spin-polarised): from 4.6 min (1 k-point) to 12 min (2 k-points) on 32 vCPUs (Intel Xeon), summing to 2.1 h.", "r²SCAN+rVV10 single point, 22 runs (spin-polarised): from 1.7 min (228 atoms, 2 k-points) to 9.5 min (228 atoms, 4 k-points) on 16 vCPUs, summing to 2.1 h.", "PBEsol single point, 2 runs (76 atoms, spin-polarised): 25 s (9 k-points) and 2.8 min (24 k-points) on 16 vCPUs.", "PBEsol relaxation (76 atoms, 9 k-points, spin-polarised, 7 steps): 52 s on 16 vCPUs (AMD EPYC).", "PBEsol single point with band energies, 3 runs (76 atoms, 24 k-points, spin-polarised): from 3.2 min (bands at 37 k-points) to 9.6 min (bands at 46 k-points) on 16 vCPUs, summing to 17 min.", "PBEsol DFPT permittivity and Born charges with their ground state (76 atoms, 10 k-points, further k-points of its own for the field's response, spin-polarised): 5.5 min on 16 vCPUs (AMD EPYC).", "phono3py and FourPhonon, phonon Boltzmann transport with three-phonon scattering and randomly sampled four-phonon processes, after a fit of force constants to given forces (38 atoms, 126 three-phonon q-points): 15 min on 16 vCPUs (AMD EPYC).", "Together these used 112 vCPU-hours."]}}